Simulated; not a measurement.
{"formula": "C15H18N4", "space_group": "P-1", "property": "Bader charges", "method": {"name": "r²SCAN+rVV10, with Bader's analysis of the density", "program": "our DFT code", "known_error": "In our tests on over 100 crystals, our DFT code's and VASP's mean charges of an element differed by 0.01 e in the median, and by about 0.3 e at most, in perchlorates, where our DFT code's match a calculation with all the electrons."}, "notes": ["Sites are numbered by element in the order of the structure's list, and are given only where an element's atoms differ by 0.05 e or more.", "A Bader charge is not an oxidation state: in a salt it's usually smaller, and in an alloy it also counts how the atoms share the space.", "Our own script averages the atoms' charges, and gives any maximum of the density on a bond between two like atoms of a non-metal or metalloid to those atoms."], "caution": "The crystal's structure or ground state is in some doubt; see the notes after the results.", "structure": {"cell": {"a": 7.646, "b": 7.251, "c": 12.85, "alpha": 81.17, "beta": 89.44, "gamma": 65.02}, "sites": [["C", "2i", -0.0147, 0.245, 0.4644], ["C", "2i", 0.0097, 0.2478, 0.6398], ["C", "2i", 0.0629, 0.7593, 0.2567], ["C", "2i", 0.1248, 0.7544, 0.6307], ["C", "2i", 0.1698, 0.3092, 0.132], ["C", "2i", 0.2371, 0.7624, 0.239], ["C", "2i", 0.2389, 0.783, 0.0424], ["C", "2i", 0.2469, 0.2608, 0.5355], ["C", "2i", 0.3286, 0.7637, 0.1414], ["C", "2i", 0.3339, 0.7791, 0.9509], ["C", "2i", 0.3808, 0.2659, 0.948], ["C", "2i", 0.4355, 0.2738, 0.5237], ["C", "2i", 0.5205, 0.7427, 0.1425], ["C", "2i", 0.4731, 0.2225, 0.2382], ["C", "2i", 0.4706, 0.2493, 0.0469], ["H", "2i", 0.0304, 0.2411, 0.8063], ["H", "2i", 0.0274, 0.8519, 0.6825], ["H", "2i", 0.09, 0.8033, 0.0376], ["H", "2i", 0.1161, 0.3365, 0.2095], ["H", "2i", 0.193, 0.5967, 0.6746], ["H", "2i", 0.0905, 0.4496, 0.0751], ["H", "2i", 0.1408, 0.1842, 0.1097], ["H", "2i", 0.2359, 0.8064, 0.608], ["H", "2i", 0.2593, 0.7942, 0.8768], ["H", "2i", 0.3193, 0.7599, 0.3081], ["H", "2i", 0.2343, 0.2802, 0.9434], ["H", "2i", 0.3997, 0.9261, 0.7493], ["H", "2i", 0.5187, 0.3448, 0.2452], ["H", "2i", 0.4523, 0.3237, 0.4415], ["H", "2i", 0.4075, 0.266, 0.7831], ["H", "2i", 0.4446, 0.8765, 0.4483], ["H", "2i", 0.4448, 0.3821, 0.571], ["H", "2i", 0.6258, 0.7793, 0.7005], ["N", "2i", 0.0942, 0.7565, 0.4435], ["N", "2i", 0.1568, 0.2517, 0.4491], ["N", "2i", 0.1815, 0.2578, 0.632], ["N", "2i", 0.3742, 0.259, 0.1364]], "relaxed_in": "r²SCAN+rVV10", "starting_structure": "a measured one from the Crystallography Open Database"}, "values": {"mean_charges_e": {"C": 0.29, "H": 0.05, "N": -1.28}, "charges_of_unlike_sites_e": {"C1": 1.17, "C2": 1.08, "C3": -0.03, "C4": -0.03, "C5": 0.35, "C6": -0.05, "C7": -0.04, "C8": 1.16, "C9": 0.01, "C10": -0.03, "C11": -0.03, "C12": -0.02, "C13": -0.05, "C14": 0.32, "C15": 0.51, "H1": 0.04, "H2": 0.05, "H3": 0.03, "H4": 0.06, "H5": 0.05, "H6": 0.01, "H7": 0.03, "H8": 0.03, "H9": 0.05, "H10": 0.07, "H11": 0.03, "H12": 0.05, "H13": 0.02, "H14": 0.04, "H15": 0.07, "H16": 0.06, "H17": 0.04, "H18": 0.08}, "mean_basin_volumes_Å3": {"C": 9.5, "H": 6.5, "N": 14.3}}, "ground_state": {"method": "r²SCAN+rVV10", "program": "our DFT code", "energy_above_hull_meV_per_atom": 159, "magnetic_order": "none"}, "notes_on_the_results": {"notes": ["The remaining notes are on the crystal's structure and ground state.", "The crystal's relaxation moved far from the starting structure.", "Its volume ends 9% smaller and its cell's b ends 8% shorter than in the measured structure from which it began. The calculation leaves out thermal and zero-point expansion.", "In our tests on crystals of molecules, so narrow a gap in r²SCAN+rVV10 was typically 25 to 40% narrower than HSE06's, which may itself be too narrow."]}, "run_times": {"this_property": ["Our DFT code, r²SCAN+rVV10 single point with Bader charges (74 atoms, 75 k-points): 42 s on 16 vCPUs (AMD EPYC)."]}}